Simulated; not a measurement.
{"step": "CH3NH* → CH3* + NH*", "face": "Ni₂Al₃(10-11)", "about": "Part of a network of reactions for the thermal atomic layer deposition of Ni2Al3 on itself. The slab was cut from the crystal at rev-vdW-DF2's lattice (a = 4.023, c = 4.895 Å), and is 8.5 Å thick, with its lowest 56% of atoms held and Al outermost. In rev-vdW-DF2 it had the lowest surface energy of 27 endings of 9 low-index faces that aren't polar, each in its smallest cell, at chemical potentials midway between those of the film's equilibria with its two neighbouring solids. In rev-vdW-DF2's tests of this slab with Cl, CO and an adatom, a finer k-mesh than the energies' moved an energy of adsorption by up to 0.01 eV (0.9%), a wider cell (where the site was the same) by 0.01 eV (0.9%), and more held layers by 0.04 eV (2.9%), where the percentages are of those energies' mean size.", "method": "Plane-wave PAW DFT in our DFT code. rev-vdW-DF2 made the structures and vibrations, from starts that learned potentials proposed, and r²SCAN+rVV10, optB88-vdW and RPBE are single points on those structures. optB88-vdW is close kin to rev-vdW-DF2, so their agreement shows little, and RPBE has no dispersion, so it binds large fragments too weakly. A star marks what is adsorbed. Each fragment is alone in its cell on a clean face, where a film that grows is crowded and rough. Energies are electronic, with no zero-point energy unless they say so. The slab is Al60Ni30, with its lowest 50 atoms held, in a cell of 1.21 nm² by 25 Å, with a dipole correction. Its k-mesh is 2×2 shifted for structures and 3×3 for energies, which are extrapolated from a Gaussian smearing of 0.2 eV. Each energy had a search for lower electronic states. rev-vdW-DF2's also tested for a magnet, and the other methods have spin only where it found one. Wavenumbers are with the slab held still, so by the reduced mass the stretch of a bond to one of its atoms is too low, by up to about half where that atom is much the lighter. Reactants and products are each at their lowest found, and apart, from runs that aren't among those timed here. Atoms count as bonded within 1.22 times the sum of their covalent radii plus 0.1 Å, and hollows of different stacking aren't told apart.", "search": "The learned potential PET-MAD began 18 scans and 40 guesses with the bonds half made, and refined the lowest, which it also tried at 24 other places. Another learned potential climbed from 32 copies of the lowest tops. DFT tried 4 of the lowest paths, and a lower one may exist. Moves between sites and conformers are taken to be faster than the step. One calculator jumped between all these structures, which is the likely cause of any warning on its trajectory's energy.", "known_errors": ["Against 15 barriers of small molecules on Ru, Rh, Ir and NiAl, derived from measurements (three are those of functionals that match molecular beams, one of them RPBE), the mean absolute error was 0.41 eV (46% of the mean size) in rev-vdW-DF2, 0.50 (55%) in r²SCAN+rVV10, 0.35 (39%) in optB88-vdW and 0.16 (18%) in RPBE. On average rev-vdW-DF2 put the 7 from the gas 0.56 eV (77%) too low, the 5 splittings on the surface 0.29 eV (31%) too low and the 3 recombinations 0.28 eV (22%) too high. In rev-vdW-DF2, 29 differences between them of over 0.2 eV (0.87 on average) were 58% off, and 86% had the right sign. So rev-vdW-DF2 missed our pass mark (0.2 eV and 25%, with differences under 50% off and 85% right in sign). RPBE met it. Trends between faces are barely tested. No measured case had a halogen, a precursor or a large ligand, or was on Mo or a silicide.", "A random 162 steps were searched again on PET-MAD alone, about three times as hard and from another seed. In rev-vdW-DF2 its top was over 0.1 eV lower (about 14% of a typical barrier) in 24, and that much higher in 11. Only 10 of the lower ones were converged saddles that lead to the products, and those were at most 0.5 eV lower.", "As a test of the program alone, VASP made r²SCAN+rVV10 single points on the same structures for 1099 steps of smaller fragments without spin. Its barriers differed from our DFT code's by a mean 0.004 eV (0.6% of their mean size), and by at most 0.03."], "outcome": "The top is a saddle that was converged on DFT's forces, with a negative curvature along its mode. DFT relaxations from its two sides gave the structures before and after it. Those could stop at 0.05 eV/Å, so either may be a shelf and no true minimum.", "top_above_the_reactants_eV": {"rev-vdW-DF2": 2.2, "r²SCAN+rVV10": 2.34, "optB88-vdW": 2.16, "RPBE": 2.33, "range": "0.18 eV, 8% of their mean size (0.18 eV without RPBE)"}, "reaction_energy_eV": {"rev-vdW-DF2": -0.73, "r²SCAN+rVV10": -0.85, "optB88-vdW": -0.82, "RPBE": -0.64, "range": "0.21 eV, 28% of their mean size (0.12 eV without RPBE)", "signs": "agree"}, "rates": {"about": "By transition-state theory, at kT/h over the highest in free energy of the top and the two sides, with no tunnelling, diffusion or count of equivalent paths. Where two fragments meet, a constant is per site, and is to be multiplied by both coverages. The adsorbate's atoms vibrate harmonically on a rigid slab, with imaginary modes and those under 50 cm⁻¹ raised to that, which understates the entropy of what is loosely bound.", "°C": [200, 300, 400], "forward": {"rev-vdW-DF2_zero_point_change_to_the_top_eV": -0.17, "rev-vdW-DF2_prefactor_over_the_top_at_300_°C_per_s": "3.0e+13", "log10_rate_constant_per_s": {"rev-vdW-DF2": [-8.3, -4.4, -1.6], "r²SCAN+rVV10": [-9.8, -5.6, -2.7], "optB88-vdW": [-7.8, -4.0, -1.3], "RPBE": [-9.7, -5.6, -2.6], "range": [2.0, 1.6, 1.4], "range_without_RPBE": [2.0, 1.6, 1.4]}}, "backward": {"rev-vdW-DF2_zero_point_change_to_the_top_eV": -0.03, "rev-vdW-DF2_prefactor_over_the_top_at_300_°C_per_s": "7.1e+12", "log10_rate_constant_per_s": {"rev-vdW-DF2": [-18.1, -12.7, -8.9], "r²SCAN+rVV10": [-20.9, -15.0, -10.8], "optB88-vdW": [-18.6, -13.1, -9.2], "RPBE": [-18.6, -13.1, -9.2], "range": [2.8, 2.3, 1.9], "range_without_RPBE": [2.8, 2.3, 1.9]}}}, "in_rev-vdW-DF2": {"apart": {"CH3NH*": "N to 2 Al", "CH3*": "C to 1 Al", "NH*": "N to 3 Al"}, "along_the_path": {"before": {"eV_against_the_top_on_the_structures_mesh": -1.81, "parting_C1–N5_Å": 1.48, "bonded": "N to 2 Al"}, "top": {"eV_against_the_top_on_the_structures_mesh": 0.0, "parting_C1–N5_Å": 2.14, "bonded": "C to 1 Al; N to 2 Al"}, "after": {"eV_against_the_top_on_the_structures_mesh": -3.03, "parting_C1–N5_Å": 3.02, "bonded": "C to 1 Al; N to 4 Al"}}, "at_the_top": {"bonds_to_the_slab_Å": {"C1–Al(s)": [2.52], "N5–Al(s)": [1.87, 1.93]}, "own_bonds_Å": {"C1–H2": 1.09, "C1–H3": 1.09, "C1–H4": 1.1, "N5–H6": 1.02}, "bader_charge_e": -1.43, "bader_charges_e": {"C1": -0.2, "H2": 0.03, "H3": 0.01, "H4": 0.0, "N5": -1.63, "H6": 0.36}, "work_function_eV": {"clean": 3.87, "with_it": 3.68}, "largest_move_of_a_slab_atom_Å": 0.23, "wavenumbers_cm-1": "554i 107 120 135 186 398 514 557 619 664 837 992 1354 1382 2938 3069 3113 3432", "structure_Å": "C1 0.00 0.00 2.47; H2 0.07 0.60 3.38; H3 0.80 -0.74 2.37; H4 -1.01 -0.42 2.34; N5 0.64 1.64 1.26; H6 0.45 2.32 1.99; Al(s) -0.56 0.74 0.13; Al(s) 2.16 1.39 0.09"}}, "run_times": ["a search for a fragment's poses with the learned potential PET-MAD (96 atoms): 249 s on 16 vCPUs (AMD EPYC).", "a search for a step's saddles with the learned potential PET-MAD (96 atoms): 1,001 s on 16 vCPUs (Intel Xeon).", "rev-vdW-DF2 search for a saddle and its ends in our DFT code, with the learned potential PET-MAD choosing the steps, 2 runs (96 atoms): 457 to 838 s each on 16 vCPUs (AMD EPYC).", "rev-vdW-DF2 relaxation of a slab in our DFT code (90 atoms): 31 s on 16 vCPUs (AMD EPYC).", "rev-vdW-DF2 single point on a slab in our DFT code, with a search for lower electronic states, 3 runs (90 to 96 atoms): 43 to 650 s each on 16 vCPUs (AMD EPYC, Intel Xeon).", "r²SCAN+rVV10 single point on a slab in our DFT code, with a search for lower electronic states, 2 runs (90 to 96 atoms): 135 to 199 s each on 16 vCPUs (AMD EPYC, Intel Xeon).", "optB88-vdW single point on a slab in our DFT code, with a search for lower electronic states, 2 runs (90 to 96 atoms): 32 to 38 s each on 16 vCPUs (AMD EPYC).", "RPBE single point on a slab in our DFT code, with a search for lower electronic states, 2 runs (90 to 96 atoms): 42 to 47 s each on 16 vCPUs (AMD EPYC).", "searches for saddles and their ends with a learned potential, and not DFT (96 atoms): 29 s on one shared H100.", "rev-vdW-DF2 force constants of an adsorbate by finite differences in our DFT code (96 atoms): 482 s on 16 vCPUs (AMD EPYC)."]}